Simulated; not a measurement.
{"formula": "TaRu3", "space_group": "P-6m2", "property": "Bader charges", "method": {"name": "r²SCAN, with Bader's analysis of the density", "program": "our DFT code", "known_error": "In our tests on over 100 crystals, our DFT code's and VASP's mean charges of an element differed by 0.01 e in the median, and by about 0.3 e at most, in perchlorates, where our DFT code's match a calculation with all the electrons."}, "notes": ["Sites are numbered by element in the order of the structure's list, and are given only where an element's atoms differ by 0.05 e or more.", "A Bader charge is not an oxidation state: in a salt it's usually smaller, and in an alloy it also counts how the atoms share the space.", "Our own script averages the atoms' charges, and gives any maximum of the density on a bond between two like atoms of a non-metal or metalloid to those atoms.", "Electrons between the atoms, as in an electride, count as an atom's unless the density has a maximum there.", "The values leave out spin–orbit coupling."], "caution": "The crystal's structure or ground state is in some doubt; see the notes after the results.", "values": {"mean_charges_e": {"Ta": 0.64, "Ru": -0.21}, "charges_of_unlike_sites_e": {"Ru1": 0.0, "Ru2": -0.32}, "mean_basin_volumes_Å3": {"Ta": 14.4, "Ru": 14.7}}, "structure": {"cell": {"a": 2.754, "c": 8.909}, "sites": [["Ta", "1a", 0, 0, 0], ["Ru", "1b", 0, 0, 0.5], ["Ru", "2h", "1/3", "2/3", 0.2661]], "relaxed_in": "r²SCAN", "starting_structure": "an ordered model of a disordered alloy, made by putting other elements into a structure from the Materials Project or the Crystallography Open Database and relaxing it with the learned potential PET-OMat"}, "ground_state": {"method": "r²SCAN", "program": "our DFT code", "energy_above_hull_meV_per_atom": 311, "magnetic_order": "none"}, "notes_on_the_results": {"notes": ["The remaining notes are on the crystal's structure and ground state.", "Another structure of this formula, one from the Materials Project in space group Pm-3m, lies 246 meV per atom below the crystal."]}, "run_times": {"this_property": ["Our DFT code, r²SCAN single point with Bader charges (4 atoms, 4,608 k-points): 16 s on 4 vCPUs (AMD EPYC)."]}}